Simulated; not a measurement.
{"material": "amorphous C₆₃Si₁₇H₁₃O₇ at 2.606 g/cm³", "family": "covalent amorphous films", "design": {"base": "C", "second": "Si", "second_percent": 17, "third": "O", "third_percent": 7, "fourth": "H", "fourth_percent": 13, "packing": 94}, "nominal_atomic_percent": {"C": 63.0, "H": 13.0, "O": 7.0, "Si": 17.0}, "method": "Learned potentials (NEPs) cooled 6 melts of about 108 atoms (starting temperature 4000 K) at 8.8 to 140 K/ps, at the design's density. Of several coolings of each, the amorphous one of lowest energy was annealed by the learned potential PET-MAD. The amorphous ones were 4 from NEP89. r²SCAN+rVV10 then relaxed each glass's atoms at 0 K. Springs hindered gas molecules from forming while it was hot, and O from bonding to C or H. The density is an input. So fast a quench leaves far more dangling bonds than a real film has, and the composition may really crystallise or unmix. VASP then calculated the cells in r²SCAN+rVV10 at one k-point, without spin. A cell counts as relaxed if no force is over 0.15 eV/Å. A learned potential proposes how the ions follow a strain or a field, and directions in which it slides are pinned. That can leave one cell's modulus a fifth too high. The moduli are Voigt's averages, an upper bound. Neighbours are counted within 0.4 Å of the sum of their covalent radii but not across four-membered rings, and their means are over the atoms other than hydrogen. The mean bond length averages each kind of bond's median, and leaves out bonds to hydrogen. The formation energy is from the elements' crystals and molecules, whose runs had their own cutoff and k-meshes, with no correction. The electrons' responses are plain r²SCAN's. The spectrum is of independent electrons on a finer mesh, with the empty bands raised by HSE06's shift. The index is at 633 nm, from ε∞ in a finite field, with that spectrum's dispersion. A defect's absorption can pull a cell's index below √ε∞.", "check_against_measurements": {"summary": "Against measurements on deposited films, at their measured densities, this method's mean error, and its root-mean-square error in a change, were: Young's modulus 15% high and 31% (9 cases, and 4 with no value); index 31% high and 76% (10 cases, and 7 with no value); dielectric constant κ 4% low and 23% (13 cases, and 1 with no value). Over amorphous materials of all sorts, they were 1% high and 2% for 50 bond lengths, and 1% high and 13% for 53 coordination numbers. The index did no better than predicting no change. No formation energy or thermal conductivity was compared.", "properties": {"Young's modulus": {"bar": "missed, with an error in a change of 31%, against a bar of 22% and 143% for predicting no change", "least_change_taken_as_resolved": "37%"}, "dielectric constant κ": {"bar": "missed, with an error in a change of 23%, against a bar of 15% and 40% for predicting no change", "least_change_taken_as_resolved": "27%"}, "mean bond length": {"bar": "missed, with an error in a change of 2.7% among films, against a bar of 2% and 22% for predicting no change", "least_change_taken_as_resolved": "4%"}, "mean coordination number": {"bar": "missed, with an error in a change of 13% (15% among films), against a bar of 10% and 69% for predicting no change", "least_change_taken_as_resolved": "17%"}}, "failed": {"refractive index": "an error in a change of 76%, against a bar of 3.5% and 18% for predicting no change"}}, "density_g_per_cm3": {"mean": 2.606, "standard_error": 0.0, "cells": 4}, "youngs_modulus_gpa": {"mean": 236.106, "standard_error": 7.224, "cells": 4}, "mean_coordination": {"mean": 3.408, "standard_error": 0.029, "cells": 4}, "mean_bond_length_angstrom": {"mean": 1.641, "standard_error": 0.003, "cells": 4}, "formation_energy_ev_per_atom": {"mean": 0.096, "standard_error": 0.023, "cells": 4}, "pressure_gpa": {"mean": 7.089, "standard_error": 0.535, "cells": 4}, "reuss_lower_bound_on_youngs_modulus_gpa": 206.29, "neighbours": {"C": {"C": {"number": 2.601, "median_distance_angstrom": 1.45}, "H": {"number": 0.176, "median_distance_angstrom": 1.09}, "Si": {"number": 0.593, "median_distance_angstrom": 1.891}}, "H": {"C": {"number": 0.857, "median_distance_angstrom": 1.09}, "Si": {"number": 0.161, "median_distance_angstrom": 1.459}}, "O": {"Si": {"number": 2.0, "median_distance_angstrom": 1.641}}, "Si": {"C": {"number": 2.189, "median_distance_angstrom": 1.891}, "H": {"number": 0.122, "median_distance_angstrom": 1.459}, "O": {"number": 0.811, "median_distance_angstrom": 1.641}, "Si": {"number": 1.0, "median_distance_angstrom": 2.373}}}, "notes_on_the_results": {"remarks": ["2 of the 6 melts ended with crystallites or stacked layers, and are left out.", "Cell 1 gave no response to a field. Its gap in r²SCAN is under 0.25 eV, which is too narrow for a finite field.", "Cell 2 gave no response to a field. The electrons didn't reach self-consistency.", "Cell 4 gave no response to a field. Its ε∞ was very uneven or far too large, as a level in the gap can make it, and is left out.", "HSE06's highest filled and lowest empty levels at Γ, which may be a defect's, lie 0.49, 0.54, 0.61 eV apart in the cells. It puts the six levels on each side of the gap 0.50 eV further apart, on average, than r²SCAN does."]}, "run_times": ["melt and quenches on learned NEPs in LAMMPS, and an anneal on PET-MAD-S 1.6, 6 runs (106 to 111 atoms): 7,233 to 7,722 s each on 4 vCPUs (AMD EPYC).", "r²SCAN+rVV10 relaxation in VASP, 4 runs (106 to 111 atoms): 364 to 994 s each on 16 vCPUs (AMD EPYC).", "r²SCAN response to a field in VASP, with no result, 2 runs: 56 to 3,150 s each on 16 vCPUs (AMD EPYC).", "r²SCAN+rVV10 elastic constants in VASP, 4 runs (106 to 111 atoms): 743 to 1,104 s each on 16 vCPUs (AMD EPYC).", "HSE06 levels in VASP, 3 runs (106 to 111 atoms): 83 to 393 s each on 16 vCPUs (AMD EPYC).", "r²SCAN optical spectrum in VASP, 3 runs (106 to 111 atoms): 203 to 426 s each on 16 vCPUs (AMD EPYC, Intel Xeon).", "r²SCAN response to a field in VASP (110 atoms): 2,185 s on 16 vCPUs (AMD EPYC).", "r²SCAN+rVV10 force constants in VASP (110 atoms): 564 s on 16 vCPUs (AMD EPYC)."]}